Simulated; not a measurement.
{"formula": "LiAcPH", "space_group": "P4/nmm", "property": "band gap", "method": {"name": "HSE06, without phonons or spin–orbit coupling, but for the values that name the coupling", "program": "dft", "known_error": "In our tests on 150 semiconductors to which it gave 1 to 4 eV, HSE06 missed the measured gap by 0.3 eV on average, and was up to about 1 eV too narrow in ionic ones."}, "notes": ["The change that spin–orbit coupling makes to the gap is from HSE06 made self-consistent with it."], "structure": {"origin_choice": 2, "cell": {"a": 4.142, "c": 8.643}, "sites": [["Li", "2a", 0.75, 0.25, 0], ["Ac", "2c", 0.25, 0.25, 0.3208], ["P", "2c", 0.25, 0.25, 0.8209], ["H", "2b", 0.75, 0.25, 0.5]], "relaxed_in": "r²SCAN", "starting_structure": "a calculated one from the Alexandria database"}, "values": {"band_gap_eV": 1.23, "gap_type": "indirect", "valence_top_at": "Z", "conduction_bottom_at": "Γ", "least_direct_gap_eV": 1.3, "least_direct_gap_at": "Z", "band_gap_with_spin_orbit_eV": 1.23, "gap_type_with_spin_orbit": "indirect, but nearly direct", "least_direct_gap_with_spin_orbit_eV": 1.26}, "ground_state": {"method": "r²SCAN", "program": "dft", "energy_above_hull_meV_per_atom": 0, "band_gap_eV": 1.02, "band_gap_with_spin_orbit_eV": 1.03, "magnetic_order": "none"}, "run_times": {"this_property": ["HSE06 single point with band energies (8 atoms, 128 k-points, bands at 1 k-point): 20 s on 16 vCPUs (Intel Xeon).", "HSE06 single point (8 atoms, 32 k-points): 13 s on 16 vCPUs (Intel Xeon).", "HSE06+SOC single point (8 atoms, 32 k-points): 4.4 min on 16 vCPUs (Intel Xeon).", "Together these used 79 vCPU-minutes."]}}